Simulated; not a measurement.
{"material": "amorphous SiO₂/largely crystalline HfO₂ with an oxide layer of 75% Ga and 25% Nb", "family": "dipole layers between amorphous silica and largely crystalline hafnia", "design": {"dopant": "Nb", "codopant": "Ga", "share": 75}, "added_cations_1e14_per_cm2": {"Ga": 5.44, "Nb": 1.81}, "method": "Learned potentials made this structure. NEP89 quenched the two films, and PET-MAD relaxed them, and then, with every mass set to 25 u, melted the middle of the stack at 5000 K, held it at 3200 K for 4.5 ps, cooled it to 1400 K in 9 ps and then to 100 K, and relaxed it. r²SCAN at 500 eV (PAW, Γ point, dipole correction) then relaxed it for up to 12 steps, towards 0.12 eV/Å. Atoms tagged 0 stayed where the potentials put them, and those tagged 2 moved as one body. The undoped stacks' and crystalline oxides' values were calculated beforehand in the DFT code, with the same PAW files. A threshold shift is the vacuum step of a blank, which is the same stack with a layer of HfO₂, less this stack's.", "check_against_measurements": "This method missed its check: for six elements, differences between mean shifts were 0.32 V off, where 0.25 was allowed and predicting no change gives 0.44. That supports a large change's direction, and not its size. The other quantities are unchecked. No measured shift was compared for Ga. No measured shift was compared for Nb.", "limits": "There is no silicon channel, gate metal or fixed charge, and the layer was put at the interface by hand. The potentials have no explicit long-range electrostatics. PET-MAD's energies favour large dipoles more than r²SCAN's do, so it probably exaggerates differences between layers. The slab's free faces can set its gap. The melt's height is fixed by an assumed volume for each oxide, which the added thickness mostly repeats.", "note": "This is one small glass. Its step scatters from glass to glass by 0.6 to 1.2 V, depending on the layer, so only the mean of many is a prediction. A state's shares are as the DFT code divides it among the atoms, and another division would give other shares.", "zero_of_the_shifts": "The blank only adds HfO₂ to HfO₂, which should shift nothing, yet its vacuum step lies 0.26 ± 0.05 V from that of the stack with no layer, for an unknown cause. So the zero of these shifts is unsure by about that much, and those from the blank were mostly more negative than the measured ones.", "threshold_shift_of_all_cells_V": {"mean": 0.107, "standard_error": 0.062, "cells": 126, "mean_from_the_stack_with_no_layer": 0.369}, "r2SCAN": {"vacuum_step_hafnia_less_silica_eV": -1.58, "slab_gap_eV": 3.26, "highest_filled_state_shares": {"O": 0.95, "Si": 0.0, "Hf": 0.04, "Ga": 0.0, "Nb": 0.0}, "lowest_empty_state_shares": {"O": 0.31, "Si": 0.02, "Hf": 0.02, "Ga": 0.02, "Nb": 0.63}, "threshold_shift_V": 0.192, "largest_force_left_eV_per_angstrom": 0.106, "dopants": {"Ga": {"effective_coordination_number": 4.12, "oxygen_bond_angstrom": 1.869, "share_of_its_oxygens_on_Si": 0.5, "share_of_its_oxygens_on_Hf": 0.5}, "Nb": {"effective_coordination_number": 4.22, "oxygen_bond_angstrom": 1.902, "share_of_its_oxygens_on_Si": 0.56, "share_of_its_oxygens_on_Hf": 0.44}}, "Si_O_Si_bridges": 39, "oxygens_on_one_Si": 18, "O_O_bonds": 0}, "structure_from_the_learned_potentials": {"cell_angstrom": [10.5, 10.5, 29.0], "elements": "O O O Si O O Si Si O O O O O O Si O O Si Si O O O Si O O Si Si Si Si O O O Si Si O O O O O O O O O Si O Si O O O O O O Si Si Si O Si O Si O Si O O Si O Si Si O O O O O O O Hf O O O Hf O O O Hf O O O O Hf Hf Hf O Hf Hf Hf O Hf Hf O Hf O Hf Hf O O O Hf Hf O O O O O Hf O O O Hf O O O Hf Hf O Hf O Hf Hf O O O O O O O O O Hf O O O O O O O Ga O O O Nb O O O O O Ga Ga Ga O O Nb O O Ga O O Ga", "tags": "0010101110110011100001100000111101010111100011001100110001111111000011002121222112111212221121211121112122122111121222122221211111122211222212121111111111111111111111", "positions_angstrom": [[1.993, 1.491, 9.024], [4.124, 2.274, 7.627], [0.796, 8.262, 10.262], [9.264, 4.665, 6.103], [8.059, 0.726, 10.538], [5.684, 2.677, 5.596], [4.675, 10.222, 9.712], [4.862, 2.172, 11.374], [6.033, 9.668, 10.452], [8.797, 4.752, 7.657], [4.009, 3.656, 15.115], [0.945, 5.734, 9.749], [2.145, 7.383, 8.087], [10.11, 0.345, 8.779], [6.617, 4.813, 10.87], [10.273, 9.723, 12.28], [3.144, 3.603, 9.972], [0.971, 0.713, 8.017], [4.201, 2.12, 6.021], [4.209, 0.537, 5.659], [8.827, 8.846, 6.112], [3.642, 2.228, 12.398], [8.706, 10.296, 9.353], [0.707, 1.694, 6.734], [6.186, 9.282, 6.092], [2.077, 8.446, 6.854], [9.853, 7.606, 6.422], [4.667, 9.713, 6.48], [0.931, 8.877, 17.384], [4.6, 6.114, 13.911], [5.876, 5.983, 11.69], [6.75, 4.843, 9.257], [0.854, 7.152, 9.052], [9.163, 3.585, 11.324], [7.365, 2.613, 7.726], [5.776, 3.463, 11.153], [4.688, 10.034, 8.068], [3.522, 9.561, 10.728], [2.892, 7.635, 12.478], [8.834, 8.906, 10.189], [2.244, 10.067, 13.181], [10.065, 7.369, 8.049], [2.804, 2.816, 5.448], [7.881, 3.848, 8.644], [4.601, 1.329, 10.004], [7.698, 3.078, 13.866], [1.689, 9.894, 7.459], [1.978, 3.761, 7.725], [0.234, 3.699, 11.512], [6.679, 4.358, 13.674], [3.549, 8.567, 6.179], [7.71, 10.076, 8.116], [3.331, 9.192, 12.304], [3.091, 6.29, 13.354], [2.926, 2.761, 8.594], [8.186, 3.61, 5.43], [1.425, 3.113, 6.34], [9.6, 7.201, 12.085], [6.938, 0.054, 11.494], [5.924, 1.162, 12.17], [6.086, 5.878, 13.321], [7.349, 9.904, 12.952], [8.513, 2.638, 12.543], [10.007, 8.478, 11.216], [9.304, 6.249, 5.686], [7.235, 2.443, 6.104], [7.643, 9.903, 6.505], [7.726, 0.898, 5.813], [8.78, 3.143, 9.798], [2.717, 4.97, 12.436], [0.268, 4.088, 5.769], [0.856, 7.983, 5.871], [8.344, 4.86, 23.518], [9.446, 8.191, 19.925], [1.8, 3.107, 23.142], [4.566, 0.977, 15.383], [8.342, 1.361, 23.514], [0.328, 10.108, 21.757], [9.715, 8.358, 22.043], [4.381, 1.368, 19.95], [6.186, 9.284, 15.655], [0.326, 3.11, 21.755], [5.935, 9.062, 17.817], [10.289, 0.865, 14.781], [7.004, 4.923, 19.618], [3.051, 10.115, 21.559], [4.245, 8.41, 19.872], [1.801, 10.108, 23.144], [1.801, 6.607, 23.138], [7.051, 6.608, 23.146], [6.633, 2.816, 18.06], [3.025, 2.86, 19.469], [4.467, 8.36, 22.04], [3.158, 10.241, 19.491], [3.095, 8.36, 23.51], [8.702, 9.999, 19.216], [7.892, 6.839, 19.471], [4.188, 10.203, 17.676], [7.048, 3.108, 23.143], [0.662, 7.298, 17.019], [8.255, 3.18, 19.282], [0.138, 5.354, 18.307], [0.652, 1.359, 23.57], [1.964, 2.023, 16.475], [3.095, 4.858, 23.508], [9.714, 1.358, 22.043], [2.75, 4.399, 16.555], [5.904, 8.362, 23.57], [5.577, 3.107, 21.752], [9.13, 1.414, 19.812], [7.043, 8.69, 19.499], [10.281, 8.239, 14.529], [5.622, 2.704, 16.235], [3.053, 6.61, 21.554], [4.17, 4.921, 19.861], [5.579, 6.61, 21.756], [4.462, 1.358, 22.043], [0.654, 4.861, 23.568], [8.77, 6.172, 17.734], [8.302, 10.109, 21.559], [7.05, 10.108, 23.142], [9.713, 4.859, 22.043], [8.345, 8.358, 23.516], [5.579, 4.98, 18.245], [0.654, 8.356, 23.569], [3.124, 6.752, 19.367], [0.208, 2.69, 15.666], [8.776, 3.414, 15.044], [1.285, 6.391, 19.469], [0.729, 4.768, 16.305], [1.779, 4.024, 18.41], [8.301, 6.608, 21.56], [0.329, 6.608, 21.748], [5.903, 4.858, 23.567], [9.343, 3.578, 17.55], [9.562, 4.756, 19.915], [4.466, 4.858, 22.038], [5.901, 1.358, 23.569], [3.048, 3.104, 21.555], [3.094, 1.36, 23.518], [6.479, 4.614, 16.342], [8.299, 3.112, 21.558], [3.655, 5.924, 17.506], [5.581, 10.109, 21.75], [0.497, 6.527, 15.362], [6.117, 6.931, 18.084], [6.79, 1.883, 14.628], [1.697, 9.645, 16.043], [5.918, 10.385, 14.26], [7.02, 7.053, 13.859], [10.14, 9.729, 17.798], [1.293, 3.26, 14.214], [2.196, 6.218, 14.712], [8.148, 4.877, 11.466], [2.958, 3.386, 13.545], [8.789, 7.16, 13.678], [3.016, 0.493, 16.358], [4.656, 9.442, 13.245], [4.182, 3.282, 17.665], [0.532, 9.892, 13.994], [9.28, 5.948, 14.978], [7.314, 10.42, 17.809], [8.365, 4.89, 16.311], [1.909, 1.252, 19.256], [2.053, 8.768, 18.564], [1.72, 4.484, 10.765]]}, "structure_after_r2SCAN": {"cell_angstrom": [10.5, 10.5, 29.0], "elements": "O O O Si O O Si Si O O O O O O Si O O Si Si O O O Si O O Si Si Si Si O O O Si Si O O O O O O O O O Si O Si O O O O O O Si Si Si O Si O Si O Si O O Si O Si Si O O O O O O O Hf O O O Hf O O O Hf O O O O Hf Hf Hf O Hf Hf Hf O Hf Hf O Hf O Hf Hf O O O Hf Hf O O O O O Hf O O O Hf O O O Hf Hf O Hf O Hf Hf O O O O O O O O O Hf O O O O O O O Ga O O O Nb O O O O O Ga Ga Ga O O Nb O O Ga O O Ga", "tags": "0010101110110011100001100000111101010111100011001100110001111111000011002121222112111212221121211121112122122111121222122221211111122211222212121111111111111111111111", "positions_angstrom": [[1.993, 1.491, 9.024], [4.124, 2.274, 7.627], [0.822, 8.298, 10.221], [9.264, 4.665, 6.103], [8.077, 0.732, 10.514], [5.684, 2.677, 5.596], [4.711, 10.244, 9.692], [4.911, 2.19, 11.334], [6.048, 9.668, 10.448], [8.797, 4.752, 7.657], [4.087, 3.736, 14.958], [0.921, 5.742, 9.758], [2.145, 7.383, 8.087], [10.11, 0.345, 8.779], [6.666, 4.837, 10.852], [10.291, 9.799, 12.178], [3.176, 3.618, 9.947], [0.971, 0.713, 8.017], [4.201, 2.12, 6.021], [4.209, 0.537, 5.659], [8.827, 8.846, 6.112], [3.657, 2.222, 12.315], [8.71, 10.293, 9.338], [0.707, 1.694, 6.734], [6.186, 9.282, 6.092], [2.077, 8.446, 6.854], [9.853, 7.606, 6.422], [4.667, 9.713, 6.48], [0.952, 8.996, 17.195], [4.641, 6.166, 13.823], [5.95, 6.041, 11.635], [6.756, 4.847, 9.24], [0.854, 7.152, 9.052], [9.211, 3.594, 11.269], [7.365, 2.613, 7.726], [5.808, 3.499, 11.157], [4.688, 10.034, 8.068], [3.533, 9.619, 10.678], [2.928, 7.679, 12.37], [8.828, 8.896, 10.153], [2.266, 10.12, 13.098], [10.065, 7.369, 8.049], [2.804, 2.816, 5.448], [7.881, 3.848, 8.644], [4.678, 1.355, 9.96], [7.752, 3.12, 13.779], [1.689, 9.894, 7.459], [1.978, 3.761, 7.725], [0.285, 3.671, 11.457], [6.729, 4.4, 13.587], [3.549, 8.567, 6.179], [7.71, 10.076, 8.116], [3.357, 9.242, 12.247], [3.149, 6.339, 13.236], [2.926, 2.761, 8.594], [8.186, 3.61, 5.43], [1.425, 3.113, 6.34], [9.659, 7.249, 12.038], [6.963, 0.062, 11.47], [5.958, 1.179, 12.142], [6.136, 5.925, 13.266], [7.401, 9.917, 12.916], [8.54, 2.645, 12.459], [10.032, 8.526, 11.16], [9.304, 6.249, 5.686], [7.235, 2.443, 6.104], [7.643, 9.903, 6.505], [7.726, 0.898, 5.813], [8.805, 3.135, 9.762], [2.776, 5.016, 12.333], [0.268, 4.088, 5.769], [0.856, 7.983, 5.871], [8.464, 5.01, 23.288], [9.562, 8.318, 19.686], [1.92, 3.258, 22.912], [4.613, 1.07, 15.199], [8.462, 1.511, 23.284], [0.448, 10.259, 21.527], [9.835, 8.508, 21.813], [4.449, 1.502, 19.714], [6.18, 9.342, 15.618], [0.446, 3.26, 21.525], [5.917, 9.16, 17.782], [10.308, 0.985, 14.65], [7.094, 5.04, 19.413], [3.171, 10.265, 21.329], [4.375, 8.599, 19.583], [1.921, 10.258, 22.914], [1.921, 6.757, 22.908], [7.171, 6.758, 22.916], [6.729, 2.901, 17.887], [3.111, 3.018, 19.255], [4.587, 8.51, 21.811], [3.152, 10.419, 19.282], [3.215, 8.51, 23.28], [8.751, 10.129, 19.022], [8.001, 6.948, 19.268], [4.186, 10.36, 17.49], [7.167, 3.258, 22.913], [0.717, 7.414, 16.84], [8.35, 3.305, 19.086], [0.24, 5.492, 18.11], [0.772, 1.509, 23.34], [2.031, 2.102, 16.349], [3.215, 5.008, 23.279], [9.834, 1.508, 21.813], [2.821, 4.555, 16.343], [6.024, 8.512, 23.341], [5.697, 3.257, 21.523], [9.225, 1.542, 19.599], [7.14, 8.772, 19.378], [10.262, 8.364, 14.444], [5.698, 2.772, 16.11], [3.173, 6.76, 21.325], [4.259, 5.071, 19.654], [5.699, 6.76, 21.526], [4.582, 1.508, 21.813], [0.774, 5.011, 23.338], [8.847, 6.271, 17.513], [8.422, 10.259, 21.33], [7.17, 10.259, 22.913], [9.833, 5.009, 21.813], [8.465, 8.508, 23.286], [5.667, 5.12, 18.046], [0.774, 8.506, 23.339], [3.218, 6.903, 19.147], [0.271, 2.774, 15.572], [8.849, 3.488, 14.919], [1.398, 6.525, 19.26], [0.79, 4.888, 16.134], [1.856, 4.164, 18.207], [8.421, 6.759, 21.33], [0.449, 6.758, 21.519], [6.022, 5.008, 23.338], [9.451, 3.674, 17.384], [9.64, 4.928, 19.706], [4.586, 5.008, 21.809], [6.021, 1.508, 23.339], [3.168, 3.254, 21.326], [3.213, 1.51, 23.288], [6.551, 4.705, 16.178], [8.419, 3.262, 21.329], [3.73, 6.069, 17.303], [5.701, 10.26, 21.52], [0.533, 6.616, 15.191], [6.199, 7.05, 17.909], [6.879, 1.923, 14.549], [1.724, 9.734, 15.852], [5.95, 10.411, 14.197], [7.038, 7.114, 13.822], [10.155, 9.864, 17.557], [1.366, 3.357, 14.127], [2.253, 6.292, 14.593], [8.215, 4.901, 11.407], [3.017, 3.427, 13.434], [8.794, 7.28, 13.595], [3.058, 0.585, 16.145], [4.681, 9.464, 13.186], [4.264, 3.439, 17.481], [0.543, 9.998, 13.892], [9.341, 6.006, 14.793], [7.281, 10.553, 17.719], [8.434, 4.985, 16.136], [1.934, 1.443, 19.131], [2.058, 8.927, 18.392], [1.749, 4.494, 10.722]]}, "run_times": ["melt and quench of 2 cells with the learned potential PET-MAD, 64 runs (166 atoms): 2,062 to 4,913 s each on 4 vCPUs (AMD EPYC, Intel Xeon).", "r²SCAN relaxation, 128 runs (166 atoms): 105 to 1,262 s each on 16 vCPUs (AMD EPYC, Intel Xeon).", "HSE06 single point, 4 runs (166 atoms): 441 to 734 s each on 16 vCPUs (AMD EPYC)."]}